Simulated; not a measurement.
{"formula": "Sc2Pt9Au", "space_group": "P4/mmm", "property": "orbital make-up of the electronic states", "method": {"name": "r²SCAN, with Löwdin's projections of the states", "program": "our DFT code", "known_error": "In our tests on 61 crystals, our DFT code and VASP agreed within 0.05 eV on a centre and 1 point on a share nine times in ten, but another choice of orbitals often changes a share by 10 to 60% of itself, and typically moves a centre by 0.1 eV, or by 0.3 for an early metal's d and 0.7 for a metal's p."}, "notes": ["Our DFT code projects the states on free atoms' orbitals, made orthogonal by Löwdin's method, and our own script averages over energy, so counts and shares are approximate.", "A shell's centre is the mean energy of the middle 80% of its filled states, over all its element's atoms, and its marks are the means around their 10% and 90% points. Its count includes its share of the bonds, so a formally empty shell has one too.", "Energies are from the Fermi level, and states are counted down to −12 eV, or −17 for Sc 3d. A shell may have gaps between its marks, so its centre is a mean and needn't be a level. Weight in a distant band can pull a mark far out, and the centre too.", "Densities of states are of both spins, and are converged to about 5%, except beside narrow peaks and in dips. Those at the Fermi level are averaged over about 0.1 eV, so beside a steep edge they take in its tail.", "The rest of the states lies in shells that aren't named, such as most elements' outer s, or in no orbital, as between the atoms. Most metals' empty p shells aren't projected on, so their neighbours' counts and shares take in part of that weight.", "The d shell of Sc is wide enough to take in part of the neighbours' states, so its weight in the filled states and at the Fermi level can be too high.", "These states are calculated without spin–orbit coupling, which would split Au 5d and Pt 5d."], "values": {"filled_shells": {"Sc 3d": {"electrons_per_atom": 1.9, "centre_eV": -3.14, "lower_mark_eV": -5.9, "upper_mark_eV": -0.7}, "Pt 5d": {"electrons_per_atom": 9.0, "centre_eV": -3.28, "lower_mark_eV": -5.7, "upper_mark_eV": -1.0}, "Au 5d": {"electrons_per_atom": 9.7, "centre_eV": -4.24, "lower_mark_eV": -6.2, "upper_mark_eV": -1.4}}, "states_at_the_fermi_level_per_eV_per_atom": 0.87, "mean_states_per_eV_per_atom_in_ranges_from_the_fermi_level": {"−1.5 to 0 eV": 0.98, "−0.3 to 0 eV": 0.94, "0 to 0.3 eV": 0.67, "0 to 1.5 eV": 0.29}, "shares_at_the_fermi_level_percent": {"Pt 5d": 81, "Sc 3d": 5, "Au 5d": 3, "the rest": 11}, "states_at_the_fermi_level_per_eV_per_atom_of_its_element": {"Sc 3d": 0.24, "Pt 5d": 0.94, "Au 5d": 0.3}}, "structure": {"cell": {"a": 3.964, "c": 12.048}, "sites": [["Sc", "2g", 0, 0, 0.3323], ["Pt", "1c", 0.5, 0.5, 0], ["Pt", "2e", 0, 0.5, 0.5], ["Pt", "2h", 0.5, 0.5, 0.3359], ["Pt", "4i", 0, 0.5, 0.1713], ["Au", "1a", 0, 0, 0]], "relaxed_in": "r²SCAN", "starting_structure": "a calculated one from the Alexandria database"}, "ground_state": {"method": "r²SCAN", "program": "our DFT code", "energy_above_hull_meV_per_atom": 20, "magnetic_order": "none"}, "notes_on_the_results": {"notes": ["Within 1.5 eV of the Fermi level the density of states, per eV and atom and averaged over about 0.1 eV, is highest (1.32) at the lower end of that range. Within 1.5 eV of the Fermi level it is lowest (0.070) at +1.30 eV."]}, "run_times": {"this_property": ["Our DFT code, r²SCAN single point with density of states (12 atoms, 243 k-points, 1,734-point k-mesh for the density of states): 47 s on 16 vCPUs (Intel Xeon)."]}}